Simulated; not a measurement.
{"formula": "SrCu(OH)4·H2O", "space_group": "P2/c", "property": "relaxed structure and formation energy", "method": {"name": "r²SCAN", "program": "dft", "known_error": "On oxides and halides in our tests, it missed measured formation enthalpies by 0.07 eV per atom and volumes by 1% on average. Its competing phases and elements may have used one too. Put on one zero, their energies agreed within 0.13 meV per atom in nine of ten, but about one magnetic run in fifty ended in another state."}, "notes": ["A learned potential took the relaxation's first steps, and DFT finished it. No distortion of lower symmetry was looked for, except any that an order of spins or orbitals brings, so the crystal may be unstable against one.", "The hull is built from a list of measured and predicted phases of these elements, in the same method. Most of those were relaxed by a learned potential and then loosely by DFT, which in a few left the potential's cell as it was.", "In our tests the cohesive energies of 22 transition metals missed by 0.4 eV per atom on average, and a compound carries its elements' errors in proportion.", "The formation energy leaves out zero-point energy, which matters with so much hydrogen.", "A label such as O1 counts that element's sites, in the structure's order.", "The formation energy is relative to fcc Sr (ferromagnetic in r²SCAN, unlike the real metal; the moments lower that metal by about 8 meV per Sr atom), fcc Cu, O₂ molecules and H₂ molecules.", "Our list of phases has no other structure of this formula, so none was compared.", "Its gap is called direct or indirect in the zone of the magnetic cell, which is twice as large as the crystal's primitive cell and folds its bands.", "r²SCAN can choose the wrong magnetic order, or give one to a crystal that really has none."], "caution": "Some of these results are doubtful; see the notes after them.", "values": {"formation_energy_eV_per_atom": -1.367, "energy_above_hull_meV_per_atom": 8, "cohesive_energy_eV_per_atom": 3.98, "band_gap_eV": 1.93, "gap_is_direct": true, "least_direct_gap_eV": 1.93, "density_g_per_cm3": 3.13, "volume_Å3_per_atom": 9.67, "magnetic_order": "antiferromagnetic", "kind_of_order_is_decided_in_this_method": true, "net_moment_μB_per_formula_unit": 0.0, "dimensions_of_bonding": 3, "is_polar": false, "nearest_neighbours_Å": {"O–H": 0.96, "Cu–O": 1.92, "Sr–O": 2.55}, "neighbours": {"Sr": "8 O (2 at 2.55, 4 at 2.58 and 2 at 2.87 Å)", "Cu": "4 O (2 at 1.92 and 2 at 1.95 Å) [CuO₄ square, angles 85 to 95°]", "O1": "2 H at 0.99 Å (107° apart) and 2 Sr at 2.87 Å (Sr–O–Sr 139°)", "O2": "1 H at 0.97 Å, 1 Cu at 1.92 Å and 2 Sr at 2.55 and 2.58 Å", "O3": "1 H at 0.96 Å, 1 Cu at 1.95 Å and 1 Sr at 2.58 Å", "H1": "1 O at 0.97 Å, facing 1 O at 2.09 Å (O–H···O 163°)", "H2": "1 O at 0.96 Å, facing 1 O at 2.28 Å (O–H···O 125°)", "H3": "1 O at 0.99 Å, facing 1 O at 1.77 Å (O–H···O 171°)"}, "shortest_distances_of_other_pairs_Å": {"Sr–Cu": 3.43, "Cu–Cu": 3.96}, "lowest_mixture_of_other_formulas": [{"formula": "Sr2Cu(OH)6", "space_group": "P2_1/c", "share_of_atoms": 0.462, "formation_energy_eV_per_atom": -1.646, "structure_is_from": "the Materials Project"}, {"formula": "Sr(OH)2·8H2O", "space_group": "P4/ncc", "share_of_atoms": 0.446, "formation_energy_eV_per_atom": -1.22, "structure_is_from": "the Materials Project"}, {"formula": "CuO", "space_group": "C2/c", "share_of_atoms": 0.092, "formation_energy_eV_per_atom": -0.771, "structure_is_from": "the Materials Project"}], "energy_above_that_mixture_meV_per_atom": 8}, "structure": {"cell": {"a": 5.37, "b": 6.215, "c": 7.922, "beta": 107.97}, "sites": [["Sr", "2e", 0, 0.4514, 0.25], ["Cu", "2a", 0, 0, 0], ["O", "2f", 0.5, 0.6148, 0.25], ["O", "4g", 0.154, 0.2791, 0.0031], ["O", "4g", 0.2818, 0.1539, 0.4445], ["H", "4g", 0.3418, 0.2678, 0.0313], ["H", "4g", 0.3703, 0.0477, 0.3952], ["H", "4g", 0.4329, 0.2905, 0.646]], "relaxed_in": "r²SCAN", "before_relaxation": {"source": "a calculated one from the Materials Project", "space_group": "P2/c", "cell": {"a": 5.467, "b": 6.297, "c": 7.977, "beta": 107.79}, "sites": [["Sr", "2e", 0, 0.4494, 0.25], ["Cu", "2a", 0, 0, 0], ["O", "2f", 0.5, 0.6109, 0.25], ["O", "4g", 0.1514, 0.2782, 0.0002], ["O", "4g", 0.2829, 0.1576, 0.4482], ["H", "4g", 0.337, 0.2636, 0.0243], ["H", "4g", 0.3671, 0.0533, 0.3941], ["H", "4g", 0.4325, 0.2941, 0.6457]]}}, "notes_on_the_results": {"notes": ["Through its 8 O, Sr shares edges with 2 Sr and 2 Cu, and corners with 2 Sr and 2 Cu. Through its 4 O, Cu shares edges with 2 Sr, and corners with 2 Sr.", "The relaxed crystal is itself among the listed phases, one from the Materials Project, and the Materials Project or the COD lists a sample in its space group.", "Without a U, the gap in r²SCAN of a compound with moments on an open d shell can be several times too narrow."]}, "run_times": {"relaxation_and_ground_state": ["The learned potential PET-MAD, first guess at the structure, which DFT may not use (26 atoms): 20 s on 4 vCPUs (AMD EPYC).", "r²SCAN single point, 14 runs (spin-polarised): from 6 s (26 atoms, 40 k-points) to 23 s (52 atoms, 72 k-points) on 16 vCPUs (AMD EPYC), summing to 2.4 min.", "r²SCAN single point, 4 runs (26 atoms, 24 k-points, light settings): from 9 s to 11 s (spin-polarised) on 4 vCPUs (AMD EPYC), summing to 40 s.", "r²SCAN relaxation (26 atoms, 40 k-points, spin-polarised, 6 steps): 13 s on 16 vCPUs (AMD EPYC).", "r²SCAN single point with band energies, 2 runs (52 atoms, 72 k-points, spin-polarised): 21 s (bands at 5 k-points) and 49 s (bands at 65 k-points) on 16 vCPUs (AMD EPYC).", "Together these used 64 vCPU-minutes."]}}